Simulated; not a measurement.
{"subject": "A step of wet etching: the Si–Ge bond of Si(GeH₃)₃–GeH₃, attacked in water by peracetic acid, as an oxidant, with 3 further water molecules", "context": "The cluster is a free molecule that stands for one site of SiGe, with no lattice to hold it. The etchant is met in mixtures of HF, H₂O₂ and acetic acid. Clusters and etchants are crossed systematically, so this needn't be a workable etch, and one step's rate isn't a film's etch rate.", "cluster_smiles": "[GeH3][Si:1]([GeH3])([GeH3])[GeH3:2]", "etchant_smiles": "[OH:3][O:4]C(C)=O", "numbered_atoms": "1 is the centre, 2 leaves it, and 3 or an atom like it attacks, and parts from 4. Protons on N, O, S and halogens are free to move, so the names are of the starting forms.", "total_charge": 0, "method": {"search": "A learned potential (OrbMol-v2), with a correction for the solvent that we fitted to DFT, searched at random for the complexes, intermediates and saddles, with protons passing directly or by way of the other molecules. It kept only paths on which the named etchant breaks the named bond, though a water may bind the centre too, and which leave the cluster's other bonds whole. So an attack by another of the molecules, on another bond or on a capping group may be faster. Most of that search ran on a quicker network that we taught to copy the potential, which then refined the lowest. All structures are closed shells, so no path by way of radicals, or of the solid's own electrons and holes, was searched.", "structures_and_vibrations": "B3LYP-D4 in PySCF, in a C-PCM continuum of water with SMD's radii (but at least 2 Å for metals), then converged the lowest candidates, followed each saddle downhill to both its ends by relaxations in short steps, and gave the vibrations, by differences of its forces. Its basis is def2-SVP on H to F, and def2-TZVP on heavier atoms without the main groups' f functions, with diffuse functions on N, chalcogens and halogens. Every structure, vibration and energy here is from DFT or beyond. ", "energies": "Final energies are single points by PySCF, in the def2-TZVPD basis with density fitting, in SMD's continuum of water at 25 °C, with SMD18's radii for Br and I and at least 2 Å for each metal. Elements past Kr have def2's scalar-relativistic core potentials, and there is no other relativity, no spin–orbit coupling and no counterpoise correction. The second continuum is C-PCM, with 1.2 times the van der Waals radii (1.32 Å for H, and at least 2.4 Å for metals) and no surface tensions. The values in a vacuum are on the same structures. There most ions with two or more negative charges don't bind their last electrons, which only the basis holds in. CCSD(T) is a composite estimate of its basis limit in a vacuum, with ωB97M-V's solvation energy added: Hartree–Fock in quadruple zeta, MP2's correlation extrapolated from triple and quadruple zeta (both by PySCF), and Psi4's DLPNO-CCSD(T) less its local MP2 in triple zeta, with its normal cut-offs, but for a tight one on pairs and looser ones on triples. The bases are jun-cc-pV(n+d)Z for H, B to F and Al to Cl, cc-pwCVnZ for the d block, and aug-cc-pwCVnZ less its highest diffuse shell for the heavier p block, with core potentials from Cu on. The d block's outer cores and the heavier p block's d shells are correlated, and other cores are frozen. On 14 small reactions of ours, the local approximation was 0.014 eV (0.6% of their mean size) from canonical CCSD(T) on average, and at most 0.04 eV (3%), and bound every complex a little too weakly.", "charges_and_bond_orders": "Charges, Wiberg's bond orders (both in intrinsic atomic orbitals) and frontier levels are ωB97M-V's in SMD. Atoms are numbered by their lines in that point's own structure, and angles are in degrees.", "free_energies": "A free energy adds to each method's energy the zero-point and thermal terms of a rigid rotor and harmonic oscillator, with Grimme's free-rotor entropy for soft modes, at 1 mol/L. Each state is the lowest arrangement that was found for it, with no symmetry number or entropy of conformers, so values are for one bond. Changes of conformer and of hydrogen bonds, the moves of protons away from an intermediate's centre or within the reactants' and products' complexes, and a metal's uptake of water are all taken to be fast.", "barriers_and_rates": "The barrier is the largest rise in free energy along the path, from the separate reactants, their complex, or any intermediate that is reached before that rise's top. B3LYP-D4, with estimated thermal terms, judges which minima off the path are so reached. But where such a minimum seemed deep enough to raise the barrier, and its way in lay within about 30 kJ/mol of that top, ωB97M-V at 25 °C settles it for all methods. Every method's barrier is along the path that is lowest by ωB97M-V, which needn't be its own lowest. Rates are Eyring's, with no tunnelling or recrossing. The continuum is that of pure water at 25 °C at every temperature, which is a rough stand-in for a hot or concentrated bath, and its own entropy is counted in the energy. Bringing molecules together costs a gas's entropy here, so a barrier from the separate reactants probably grows too fast with temperature, by roughly 15 kJ/mol in 100 K, and these rates give no reliable activation energy."}, "known_errors": "These calculations missed their check against measurements, in every method. On 31 measured rates of molecules in water, ωB97M-V's barriers are 13 kJ/mol (17%) off on average, which is over a hundredfold in rate. It orders 49 of 53 clearly different pairs of molecules' rates rightly, but its differences are about as far off as the measured ones are large. Against 19 etch rates of Si, Ge and their compounds, each taken as one site's barrier, it's 27 kJ/mol (30%) off, and orders only 16 of 21 clear pairs rightly, so it doesn't predict selectivities. Its 22 activation energies are 30 kJ/mol (51%) too low on average. No molecule tested an oxidation, fluoride's attack on Si, or any bond of Si or Ge but Si–O, and nothing tested HfO₂, ZrO₂, a low-k film or any III–V compound but AlN. For bonds of Ge, ωB97M-V rightly makes SiGe slower than Si in TMAH, but with a barrier 40 kJ/mol (46%) too high. That of Ge in H₂O₂ is 57 (83%) too high, which wrongly makes it slower than Si there, though it really etches far faster. In our oxidations by peroxides, ωB97M-V is on average 14 kJ/mol (about 12% of the barrier) above CCSD(T) at 100 highest saddles whose O–O is over 1.7 Å, by up to 49, but on average level with it at 292 shorter ones. So a barrier with a long O–O is probably too high, and its choice between two mechanisms with unlike O–O lengths is unreliable. The products' complex is the lowest oxidised form that was found, which may lie further steps beyond the last saddle. In our own tests, three new searches in place of the one, with an earlier and less thorough way of following them up, moved 102 barriers by 4 kJ/mol (6%) on average, 13 of them by over 10, and by at most 26. Converging and vibrating the structures again in a triple-zeta basis on every atom moved 21 smaller cases' barriers by 1.2 kJ/mol (1.4%) on average, and by at most 4. The forces leave out the grid's response. Adding it, on a finer grid, moved 34 structures' free energies by 0.3 kJ/mol on average (0.4% of a typical barrier), and by at most 3.", "separate_reactants": {"about": "The zero of every level is the cluster alone at 1 mol/L, and the etchant together with its waters at 1 mol/L, each in the continuum.", "cluster": {"centre": "Si2", "centre's_charge": -0.01, "centre's_neighbours": [{"atoms": "Si2–Ge5", "group": "GeH₃, which leaves", "length_ang": 2.39, "bond_order": 0.99, "charge": 0.26}, {"atoms": "Si2–Ge1", "group": "GeH₃", "length_ang": 2.391, "bond_order": 0.99, "charge": 0.26, "angle_from_the_leaving_atom": 110}, {"atoms": "Si2–Ge3", "group": "GeH₃", "length_ang": 2.39, "bond_order": 0.99, "charge": 0.26, "angle_from_the_leaving_atom": 110}, {"atoms": "Si2–Ge4", "group": "GeH₃", "length_ang": 2.39, "bond_order": 0.99, "charge": 0.26, "angle_from_the_leaving_atom": 109}], "highest_filled_eV": -9.429, "lowest_empty_eV": 1.187}, "etchant_with_its_waters": {"molecules": "C₂H₄O₃ + 3 H₂O", "highest_filled_eV": -11.032}}, "mechanism": "oxidation in one step", "lowest_path_found": [{"point": "the reactants' complex", "molecules": "Ge₄SiH₁₂ + C₂H₄O₃ + 3 H₂O", "free_energy_at_25_C_kJ_per_mol": {"ωB97M-V": 20.3, "PBE0-D3(BJ)": 19.2, "r²SCAN-D4": 22.6, "LC-ωPBE-D3(BJ)": 18.2, "ωB97M-V in C-PCM": 40.8}, "energy_without_thermal_terms_by_ωB97M-V_kJ_per_mol": -32.9, "centre": "Si2", "centre's_charge": -0.02, "centre's_neighbours": [{"atoms": "Si2–Ge5", "group": "GeH₃, which leaves", "length_ang": 2.389, "bond_order": 0.99, "charge": 0.24}, {"atoms": "Si2–Ge1", "group": "GeH₃", "length_ang": 2.396, "bond_order": 0.98, "charge": 0.25, "angle_from_the_leaving_atom": 110}, {"atoms": "Si2–Ge3", "group": "GeH₃", "length_ang": 2.39, "bond_order": 0.99, "charge": 0.25, "angle_from_the_leaving_atom": 111}, {"atoms": "Si2–Ge4", "group": "GeH₃", "length_ang": 2.392, "bond_order": 0.99, "charge": 0.26, "angle_from_the_leaving_atom": 108}]}, {"point": "saddle 1", "what": "Between the two ends of its descents, Si2–O6 forms, Ge5–O6 forms, Si2–Ge5 breaks, O6–O7 breaks and H30 moves from O11 to O10.", "unstable_mode_per_cm": "479i", "that_mode_mostly_changes": ["O6–O7", "Ge5–O6", "Si2–O6"], "free_energy_at_25_C_kJ_per_mol": {"ωB97M-V": 130.2, "PBE0-D3(BJ)": 118.4, "r²SCAN-D4": 89.2, "LC-ωPBE-D3(BJ)": 152.2, "ωB97M-V in C-PCM": 138.7}, "energy_without_thermal_terms_by_ωB97M-V_kJ_per_mol": 76.1, "centre": "Si2", "centre's_charge": 0.37, "centre's_neighbours": [{"atoms": "Si2–Ge5", "group": "GeH₃, which leaves", "length_ang": 2.496, "bond_order": 0.76, "charge": 0.23}, {"atoms": "Si2–Ge1", "group": "GeH₃", "length_ang": 2.402, "bond_order": 0.94, "charge": 0.2, "angle_from_the_leaving_atom": 121}, {"atoms": "Si2–Ge3", "group": "GeH₃", "length_ang": 2.513, "bond_order": 0.77, "charge": 0.05, "angle_from_the_leaving_atom": 90}, {"atoms": "Si2–Ge4", "group": "GeH₃", "length_ang": 2.4, "bond_order": 0.94, "charge": 0.2, "angle_from_the_leaving_atom": 123}, {"atoms": "Si2–O6", "group": "O(O)", "length_ang": 1.844, "bond_order": 0.42, "charge": -0.54, "hydrogen_bonds_accepted": 1, "angle_from_the_leaving_atom": 71}], "other_changing_bonds": [{"atoms": "Ge5–O6", "length_ang": 2.584, "bond_order": 0.15}, {"atoms": "O6–O7", "length_ang": 1.612, "bond_order": 0.77}, {"atoms": "O10–H30", "length_ang": 1.541, "bond_order": 0.17}, {"atoms": "O11–H30", "length_ang": 1.023, "bond_order": 0.65}]}, {"point": "the products' complex", "molecules": "Ge₄SiH₁₂O + C₂H₄O₂ + 3 H₂O", "free_energy_at_25_C_kJ_per_mol": {"ωB97M-V": -380.5, "PBE0-D3(BJ)": -359.6, "r²SCAN-D4": -365.2, "LC-ωPBE-D3(BJ)": -375.9, "ωB97M-V in C-PCM": -363.8}, "energy_without_thermal_terms_by_ωB97M-V_kJ_per_mol": -445.9, "centre": "Si2", "centre's_charge": 0.59, "centre's_neighbours": [{"atoms": "Si2–Ge5", "group": "GeH₃(O), which leaves", "length_ang": 3.192, "bond_order": 0, "charge": 0.81}, {"atoms": "Si2–Ge1", "group": "GeH₃", "length_ang": 2.402, "bond_order": 0.95, "charge": 0.2}, {"atoms": "Si2–Ge3", "group": "GeH₃", "length_ang": 2.4, "bond_order": 0.95, "charge": 0.21}, {"atoms": "Si2–Ge4", "group": "GeH₃", "length_ang": 2.398, "bond_order": 0.95, "charge": 0.2}, {"atoms": "Si2–O6", "group": "O(Ge)", "length_ang": 1.675, "bond_order": 0.74, "charge": -0.93, "hydrogen_bonds_accepted": 2}]}], "barrier": {"at_25_C_kJ_per_mol": {"ωB97M-V": 130.2, "PBE0-D3(BJ)": 118.4, "r²SCAN-D4": 89.2, "LC-ωPBE-D3(BJ)": 152.2, "ωB97M-V in C-PCM": 138.7}, "range_over_the_methods_kJ_per_mol": 63.0, "that_range_as_percent_of_ωB97M-V's_barrier": 48, "by_ωB97M-V_it_runs": "from the separate reactants to saddle 1", "its_parts_by_ωB97M-V_kJ_per_mol": {"energy_in_a_vacuum": 100.7, "the_continuum": -24.5, "zero_point_energy": -3.8, "thermal_enthalpy": -0.5, "minus_T_times_entropy": 58.5}, "the_same_rise_by_the_structures'_B3LYP-D4_kJ_per_mol": 120.0}, "rates": [{"celsius": 25, "barrier_by_ωB97M-V_kJ_per_mol": 130.2, "log10_of_the_rate_per_second_with_1_mol_per_L_of_etchant": {"ωB97M-V": -10.0, "PBE0-D3(BJ)": -7.9, "r²SCAN-D4": -2.8, "LC-ωPBE-D3(BJ)": -13.9, "ωB97M-V in C-PCM": -11.5}, "log10_of_the_dilute_rate_constant_from_the_separate_reactants_by_ωB97M-V_L_per_mol_s": -10.0}, {"celsius": 80, "barrier_by_ωB97M-V_kJ_per_mol": 141.1, "log10_of_the_rate_per_second_with_1_mol_per_L_of_etchant": {"ωB97M-V": -8.0, "PBE0-D3(BJ)": -6.2, "r²SCAN-D4": -1.9, "LC-ωPBE-D3(BJ)": -11.2, "ωB97M-V in C-PCM": -9.2}}], "net_reaction": {"about": "That bond's reaction with the neutral reagent, between separate molecules in the continuum with no explicit water, each at 1 mol/L but for water, which is pure. The path's own products may differ from these, as by taking up water. Against eight measured equilibria, ωB97M-V's net reactions are 28 kJ/mol (109%) too favourable for the four in which HF replaces a borate's OH, and 6 (47%) off on average for the rest.", "smiles": "CC(=O)OO + [GeH3][Si]([GeH3])([GeH3])[GeH3] >> CC(=O)O + [GeH3][O][Si]([GeH3])([GeH3])[GeH3]", "free_energy_at_25_C_kJ_per_mol": {"ωB97M-V": -402.5, "PBE0-D3(BJ)": -378.5, "r²SCAN-D4": -383.0, "LC-ωPBE-D3(BJ)": -396.5, "CCSD(T)": -405.8, "ωB97M-V in C-PCM": -398.1}, "energy_without_thermal_terms_by_ωB97M-V_kJ_per_mol": -405.4}, "starts_in_the_search": 7258, "series": ["Si–GeH₃, with H or GeH₃ on the centre, in which what changes is the number of GeH₃ groups on the centre", "Si–GeH₃, with OH or GeH₃ on the centre, in which what changes is the number of GeH₃ groups on the centre", "Si–GeH₃, with F or GeH₃ on the centre, in which what changes is the number of GeH₃ groups on the centre", "Si–GeH₃, with GeH₃ or OSiH₃ on the centre, in which what changes is the number of OSiH₃ groups on the centre", "Si(GeH₃)₃–GeH₃ with each etchant"], "structures_ang": {"the separate cluster": ["Ge 1.841 -1.456 0.457", "Si -0.002 -0.003 0.002", "Ge -2.052 -1.191 0.312", "Ge 0.139 0.776 -2.253", "Ge 0.071 1.870 1.486", "H 1.792 -1.970 1.913", "H 1.818 -2.680 -0.484", "H 3.182 -0.719 0.255", "H -2.167 -1.719 1.758", "H -2.137 -2.396 -0.649", "H -3.263 -0.273 0.038", "H 0.094 -0.407 -3.244", "H -1.035 1.722 -2.582", "H 1.457 1.546 -2.484", "H 1.375 2.672 1.290", "H -1.120 2.818 1.228", "H 0.008 1.409 2.958"], "the reactants' complex": ["Ge 3.212 0.092 0.919", "Si 1.241 -1.201 1.347", "Ge 0.739 -2.586 -0.534", "Ge 1.659 -2.603 3.239", "Ge -0.590 0.238 1.879", "O -1.311 1.196 -3.141", "O -1.783 -0.033 -2.583", "C -2.681 0.143 -1.590", "C -3.110 -1.181 -1.038", "O -3.054 1.232 -1.205", "O 1.162 1.172 -2.342", "O -1.546 3.618 -0.929", "O 1.079 3.036 -0.385", "H 3.175 1.418 1.710", "H 4.471 -0.687 1.359", "H 3.363 0.430 -0.577", "H -0.545 -3.406 -0.290", "H 0.540 -1.753 -1.816", "H 1.897 -3.576 -0.787", "H 2.004 -1.757 4.484", "H 2.844 -3.555 2.966", "H 0.422 -3.463 3.576", "H -1.824 -0.586 2.303", "H -0.202 1.159 3.057", "H -0.985 1.125 0.688", "H -0.339 1.185 -2.836", "H -2.935 -1.998 -1.748", "H -4.170 -1.126 -0.755", "H -2.516 -1.368 -0.129", "H 1.204 1.811 -1.581", "H 1.369 0.305 -1.959", "H -2.027 4.040 -0.201", "H -2.037 2.787 -1.106", "H 0.120 3.258 -0.489", "H 1.155 2.635 0.494"], "saddle 1": ["Ge 2.790 0.497 0.988", "Si 0.800 -0.835 1.168", "Ge 1.969 -2.687 2.401", "Ge -0.627 -0.307 3.024", "Ge 0.142 -2.441 -0.626", "O -0.172 0.071 -0.110", "O -0.365 1.649 0.159", "C 0.008 2.396 -0.847", "C 0.003 3.862 -0.507", "O 0.357 1.978 -1.954", "O -0.373 -0.059 -3.312", "O -2.782 -0.407 -2.917", "O -2.915 -0.186 -0.271", "H 2.586 1.950 0.494", "H 3.516 0.582 2.353", "H 3.790 -0.164 0.007", "H 3.103 -3.385 1.588", "H 2.661 -2.251 3.731", "H 1.031 -3.860 2.820", "H -1.566 -1.496 3.349", "H 0.200 -0.049 4.307", "H -1.536 0.928 2.810", "H 0.613 -3.847 -0.174", "H 0.884 -2.171 -1.964", "H -1.359 -2.564 -0.963", "H -1.437 -0.211 -3.147", "H 1.051 4.164 -0.348", "H -0.397 4.429 -1.359", "H -0.571 4.071 0.404", "H -0.058 0.688 -2.689", "H 0.093 -0.873 -3.040", "H -3.304 0.284 -3.355", "H -2.928 -0.290 -1.932", "H -3.266 0.659 0.046", "H -1.939 -0.126 -0.132"], "the products' complex": ["Ge 3.464 -2.266 0.914", "Si 1.451 -1.239 0.100", "Ge -0.381 -2.104 1.386", "Ge 1.181 -1.835 -2.208", "Ge 2.939 1.566 0.426", "O 1.498 0.429 0.247", "O -2.496 0.333 -1.127", "C -3.231 0.169 -0.154", "C -4.542 -0.559 -0.233", "O -2.936 0.596 1.056", "O -0.672 1.751 1.493", "O -0.655 3.876 -0.279", "O -0.154 1.645 -1.790", "H 3.654 -2.049 2.431", "H 3.370 -3.784 0.654", "H 4.720 -1.731 0.194", "H -1.691 -2.178 0.577", "H -0.626 -1.249 2.646", "H -0.033 -3.539 1.841", "H 2.185 -1.072 -3.099", "H 1.438 -3.348 -2.384", "H -0.242 -1.534 -2.722", "H 3.749 1.432 -0.870", "H 2.286 2.938 0.604", "H 3.705 1.077 1.661", "H -2.017 1.043 1.129", "H -4.436 -1.523 0.292", "H -5.326 0.014 0.284", "H -4.822 -0.740 -1.277", "H 0.076 1.236 1.121", "H -0.661 2.592 0.976", "H 0.132 4.438 -0.225", "H -0.428 3.175 -0.941", "H 0.495 1.249 -1.176", "H -0.992 1.192 -1.545"]}, "run_times": ["search by a learned potential (OrbMol-v2) plus a model of solvation (35 atoms): 1,363 s on 32 vCPUs (AMD EPYC).", "convergence of saddles, with the descents to their ends, by B3LYP-D4 in C-PCM water, in PySCF, 3 runs (35 atoms): 1,986 to 5,531 s each on 16 vCPUs (AMD EPYC, Intel Xeon).", "relaxation of the lowest candidates by B3LYP-D4 in C-PCM water, in PySCF, 3 runs (35 atoms): 986 to 5,843 s each on 16 vCPUs (AMD EPYC, Intel Xeon).", "vibrations by B3LYP-D4 in C-PCM water, in PySCF, 6 runs (35 atoms): 952 to 1,544 s each on 32 vCPUs (AMD EPYC, Intel Xeon).", "def2-TZVPD single points in PySCF, in four functionals in SMD water, and in ωB97M-V also in C-PCM and a vacuum, 5 runs (35 atoms): 1,193 to 2,477 s each on 8 vCPUs (AMD EPYC, Intel Xeon).", "search by a learned potential (OrbMol-v2) plus a model of solvation, 4 runs (17 to 18 atoms): 27 to 634 s each on 16 vCPUs (AMD EPYC, Intel Xeon).", "relaxation of the lowest candidates by B3LYP-D4 in C-PCM water, in PySCF, 2 runs (17 to 18 atoms): 55 to 540 s each on 8 vCPUs (AMD EPYC, Intel Xeon).", "vibrations by B3LYP-D4 in C-PCM water, in PySCF, 3 runs (17 to 18 atoms): 214 to 345 s each on 16 vCPUs (AMD EPYC, Intel Xeon).", "relaxation of the lowest candidates by B3LYP-D4 in C-PCM water, in PySCF, 3 runs (8 to 18 atoms): 30 to 246 s each on 4 vCPUs (AMD EPYC).", "search by a learned potential (OrbMol-v2) plus a model of solvation, 2 runs (8 to 9 atoms): 22 to 279 s each on 4 vCPUs (AMD EPYC).", "vibrations by B3LYP-D4 in C-PCM water, in PySCF, 2 runs (8 to 9 atoms): 50 to 58 s each on 4 vCPUs (AMD EPYC).", "def2-TZVPD single points in PySCF, in four functionals in SMD water, and in ωB97M-V also in C-PCM and a vacuum, 5 runs (8 to 18 atoms): 44 to 467 s each on 4 vCPUs (AMD EPYC)."]}